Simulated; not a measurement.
{"formula": "LaNi12B6", "space_group": "Cmc2_1", "property": "sound speeds, the Debye temperature, and rough estimates of the thermal conductivity", "method": {"name": "Christoffel's equation for sound, starting from the crystal as relaxed in vdW-DF3-opt2", "program": "VASP 6.6.1", "in_general": "The elastic constants, from strained cells in the ground state's own method, give the speeds and the Debye temperature. Cahill's model gives the conductivity of a glass, and Slack's formula a rough one for the crystal, with no scattering calculated and the anharmonicity guessed from Poisson's ratio. In our test on 51 measured crystals, with r²SCAN's elastic constants, Slack's was typically off by a factor of 2.6, either way. The ground state's own program gives the stresses. Our own scripts fit the elastic constants to them, and apply the published formulas."}, "structure": {"cell": {"a": 9.563, "b": 7.372, "c": 11.031}, "sites": [["La", "4a", 0, 0.1672, -0.0005], ["Ni", "4a", 0, 0.2222, 0.4], ["Ni", "4a", 0, 0.4312, 0.5837], ["Ni", "8b", 0.1332, 0.0127, 0.244], ["Ni", "8b", 0.1326, 0.3279, 0.7647], ["Ni", "8b", 0.1322, 0.3416, 0.2247], ["Ni", "8b", 0.1818, 0.1882, 0.5626], ["Ni", "8b", 0.1906, 0.4655, 0.4326], ["B", "4a", 0, 0.1646, 0.6672], ["B", "4a", 0, 0.4854, 0.3383], ["B", "8b", 0.2058, 0.1916, 0.3781], ["B", "8b", 0.2135, 0.4632, 0.6139]], "relaxed_in": "vdW-DF3-opt2", "starting_structure": "a measured one from the Crystallography Open Database"}, "values": {"longitudinal_sound_speed_of_a_polycrystal_in_km/s": null, "shear_sound_speed_of_a_polycrystal_in_km/s": null, "Debye_mean_of_the_sound_speeds_in_km/s": null, "highest_sound_speed_in_any_direction_in_km/s": null, "lowest_sound_speed_in_any_direction_in_km/s": null, "acoustic_impedance_of_a_polycrystal_in_MRayl": null, "Debye_temperature_from_the_elastic_constants_in_K": null, "least_lattice_thermal_conductivity_at_300_K_by_Cahill's_model_in_W/(m_K)": null, "lattice_thermal_conductivity_at_300_K_by_Slack's_formula_in_W/(m_K)": null}, "notes_on_the_results": {"notes": ["Sound, from the elastic constants by VASP's vdW-DF3-opt2: not settled, since a strained cell's calculation failed."]}, "run_times": {"this_calculation": ["The learned potential PET-OMat, finite-difference Hessian to precondition DFT's relaxation, 3 runs (38 atoms): 21 to 22 s each on 4 vCPUs (AMD EPYC), summing to 65 s.", "VASP, vdW-DF3-opt2 relaxation in a fixed cell for the elastic constants, 2 runs (38 atoms, 600 k-points): 6.1 h (4 steps) and 10 h (5 steps) on 32 vCPUs (AMD EPYC).", "VASP, vdW-DF3-opt2 relaxation in a fixed cell for the elastic constants, unfinished (38 atoms, 600 k-points): 10 h on 32 vCPUs (AMD EPYC).", "Together these used 854 vCPU-hours."]}}